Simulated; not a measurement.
{"formula": "Ba2Sr4Sb3F2", "space_group": "I4/mmm", "property": "magnetic ground state among collinear orders", "method": {"name": "r²SCAN+rVV10", "program": "dft", "known_error": "On metals with no moment on V to Ni or in an f shell in our tests, it told rightly whether a magnet has a net moment or is an antiferromagnet in 4 of 7, gave moments to 7 of 18 that have no magnetic order, and made weak magnets' moments several times too large. Its competing phases and elements may have used any of our builds. Put on one zero, their energies agreed within 0.13 meV per atom in nine of ten, but about one magnetic run in fifty ended in another state."}, "notes": ["The values leave out spin–orbit coupling."], "structure": {"cell": {"a": 5.094, "c": 26.897}, "sites": [["Ba", "4e", 0, 0, 0.2994], ["Sr", "8g", 0, 0.5, 0.0799], ["Sb", "2a", 0, 0, 0], ["Sb", "4e", 0, 0, 0.1674], ["F", "4e", 0, 0, 0.4067]], "relaxed_in": "r²SCAN+rVV10", "starting_structure": "a calculated one from the Alexandria database"}, "values": {"magnetic_order": "none", "kind_of_order_is_decided_in_this_method": true, "net_moment_μB_per_formula_unit": 0.0}, "ground_state": {"method": "r²SCAN+rVV10", "program": "dft", "energy_above_hull_meV_per_atom": 47}, "notes_on_the_results": {"notes": ["The relaxation ended with a net 0.29 μB in its cell of 11 atoms, which counts as only a trace, so the final run had no spin."]}}